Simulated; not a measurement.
{"material": "amorphous Fe₄₄B₃₂Co₂₄", "nominal_atomic_percent": {"B": 32.0, "Co": 24.0, "Fe": 44.0}, "how_its_cells_were_made": "The learned potential PET-OMat-S 1.0 cooled 4 melts of about 100 atoms (starting temperature 2500 to 2700 K) at 68 to 75 K/ps, with its pressure corrected to DFT's, to 45% of their starting temperature, and then to 300 K in a few ps. VASP, in r²SCAN at one k-point, with collinear spin from a ferromagnetic start, then relaxed each glass's atoms and volume at 0 K. So fast a quench leaves more disorder than a real glass has, and the composition may really crystallise or unmix.", "cell": "Number 1 of 3. One cell's values scatter about the glass's.", "atoms_in_the_cell": {"B": 32, "Co": 24, "Fe": 44}, "structure": {"method": "A learned potential's quench, relaxed in r²SCAN by VASP.", "cubic_cell_side_angstrom": 9.8, "positions_angstrom": {"B": [[2.7, 1.53, 3.15], [4.73, 7.89, 1.59], [3.22, 0.88, 0.04], [6.13, 6.97, 4.55], [1.83, 3.59, 0.97], [5.74, 7.33, 8.27], [6.94, 4.23, 4.09], [0.84, 6.63, 2.06], [0.46, 5.1, 6.54], [7.33, 0.35, 1.02], [4.23, 4.53, 8.37], [4.42, 6.15, 2.04], [0.03, 2.76, 4.73], [2.35, 6.97, 9.33], [2.35, 3.09, 6.54], [7.53, 1.0, 3.22], [6.63, 5.51, 5.47], [2.91, 0.18, 5.94], [3.16, 5.6, 4.61], [0.57, 9.3, 8.12], [0.21, 5.8, 4.87], [3.0, 8.28, 5.37], [8.87, 8.5, 7.51], [5.1, 3.31, 7.47], [1.02, 3.52, 9.16], [9.36, 2.73, 8.66], [7.79, 5.52, 6.9], [0.84, 7.48, 0.49], [9.75, 1.27, 5.81], [9.76, 8.53, 4.03], [5.82, 1.18, 5.49], [1.28, 0.86, 2.33]], "Co": [[6.04, 3.53, 5.71], [4.03, 1.99, 6.21], [6.82, 2.38, 1.57], [0.02, 5.05, 2.96], [7.44, 4.95, 2.29], [4.92, 9.19, 6.23], [5.49, 3.34, 9.43], [3.53, 2.52, 1.5], [9.6, 0.76, 3.87], [9.07, 1.22, 1.64], [1.88, 9.11, 9.58], [8.58, 4.45, 5.33], [7.78, 1.81, 5.33], [5.62, 6.12, 0.26], [9.19, 6.8, 6.34], [3.22, 9.76, 1.83], [1.82, 1.75, 5.08], [5.98, 5.29, 7.61], [1.17, 2.78, 2.79], [1.53, 4.3, 4.94], [0.35, 3.05, 6.8], [0.6, 7.29, 8.33], [6.83, 7.43, 6.41], [8.96, 0.83, 7.55]], "Fe": [[1.06, 5.44, 0.42], [9.35, 4.95, 8.38], [6.59, 8.32, 0.45], [4.16, 0.65, 4.2], [4.18, 7.77, 3.64], [4.01, 0.46, 8.01], [5.85, 2.25, 3.7], [3.08, 2.78, 8.74], [6.38, 7.09, 2.53], [8.4, 2.97, 3.25], [1.99, 6.49, 6.17], [1.44, 7.02, 3.92], [4.24, 8.45, 9.5], [6.35, 9.08, 4.38], [3.81, 4.52, 6.31], [1.74, 1.14, 7.54], [9.34, 3.53, 0.95], [7.83, 6.91, 8.58], [0.61, 8.78, 2.03], [0.86, 9.05, 6.0], [2.59, 5.05, 2.62], [4.52, 6.84, 5.92], [8.64, 6.66, 1.13], [5.36, 1.02, 0.11], [2.7, 8.37, 7.45], [8.36, 9.19, 5.49], [8.09, 8.88, 2.59], [8.97, 9.08, 9.75], [3.43, 5.0, 0.36], [7.74, 1.73, 9.34], [8.25, 6.86, 4.09], [7.42, 4.55, 9.74], [1.2, 1.57, 0.33], [6.13, 1.56, 7.48], [2.05, 4.9, 7.95], [6.85, 9.22, 8.05], [2.01, 9.35, 3.89], [7.67, 3.36, 7.5], [3.59, 3.29, 4.08], [2.73, 7.34, 1.53], [3.9, 6.47, 8.12], [5.62, 9.79, 2.25], [5.1, 5.27, 3.95], [5.23, 4.16, 1.89]]}}, "density": {"method": "The volume that VASP's r²SCAN gave after the learned potential's quench.", "known_error": "Against 31 measured amorphous metals it was 3% high on average, and its root-mean-square error in a change was 9%.", "g_per_cm3": 7.44}}